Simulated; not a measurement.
{"material": "amorphous SiO₂/largely crystalline HfO₂ with an oxide layer of Ho, at 3.6×10¹⁴ cations/cm²", "family": "thinner and thicker dipole layers between amorphous silica and largely crystalline hafnia", "design": {"dopant": "Ho", "codopant": null, "share": 50, "cations": 4}, "added_cations_1e14_per_cm2": {"Ho": 3.63}, "method": "Learned potentials made this structure. NEP89 quenched the two films, and PET-MAD relaxed them, and then, with every mass set to 25 u, melted the middle of the stack at 5000 K, held it at 3200 K for 4.5 ps, cooled it to 1400 K in 9 ps and then to 100 K, and relaxed it. r²SCAN in our DFT code at 500 eV (PAW, Γ point, dipole correction) then relaxed it for up to 12 steps, towards 0.12 eV/Å. Atoms tagged 0 stayed where the potentials put them, and those tagged 2 moved as one body. The undoped stacks' and crystalline oxides' values were calculated beforehand in our DFT code, with the same PAW files. A threshold shift is the vacuum step of a blank, which is the same stack with a layer of HfO₂, less this stack's. The learned potential is poor for open 4f shells, so it melted Y in place of Ho, and only the DFT relaxation tells the two apart. There Ho is trivalent, with its 4f electrons held in the core, so their levels are left out of the gap. The blank's layer has as many cations as this one. What HSE06 adds to the blank is taken from a blank with eight. No cell was tested for whether bonds still join the silica to the hafnia.", "check_against_measurements": "At this dose the method failed its check. With La, Al and Y, mean shifts from the blank were 0.165 V off, where predicting no shift gives 0.166, though the three came out in the measured order. From the stack with no layer, which wasn't the check's zero, they were 0.05 V off. The measured values were interpolated or scaled from other doses, and the other elements and quantities are unchecked at this one. No measured shift was compared for Ho.", "limits": "There is no silicon channel, gate metal or fixed charge, and the layer was put at the interface by hand. The potentials have no explicit long-range electrostatics. PET-MAD's energies favour large dipoles more than r²SCAN's do, so it probably exaggerates differences between layers. The slab's free faces can set its gap. The melt's height is fixed by an assumed volume for each oxide, which the added thickness mostly repeats.", "note": "This is one small glass. Its step scatters from glass to glass by 0.6 to 1.2 V, depending on the layer, so only the mean of many is a prediction. A state's shares are as our DFT code divides it among the atoms, and another division would give other shares.", "caution": "Some of these results are doubtful; see the notes after them.", "zero_of_the_shifts": "The blank only adds HfO₂ to HfO₂, which should shift nothing, yet its vacuum step lies 0.21 ± 0.05 V from that of the stack with no layer, for an unknown cause. So the zero of these shifts is unsure by about that much, and those from the blank were mostly more negative than the measured ones. This layer's mean shift is negative from the blank and positive from the stack with no layer, so the calculation doesn't show which way it moves a threshold.", "threshold_shift_of_all_cells_V": {"mean": -0.063, "standard_error": 0.062, "cells": 128, "mean_from_the_stack_with_no_layer": 0.15}, "r2SCAN": {"vacuum_step_hafnia_less_silica_eV": -1.606, "slab_gap_eV": 3.858, "highest_filled_state_shares": {"O": 0.93, "Si": 0.02, "Hf": 0.04, "Ho": 0.01}, "lowest_empty_state_shares": {"O": 0.38, "Si": 0.0, "Hf": 0.61, "Ho": 0.01}, "threshold_shift_V": 0.914, "largest_force_left_eV_per_angstrom": 0.115, "dopants": {"Ho": {"effective_coordination_number": 4.99, "oxygen_bond_angstrom": 2.206, "share_of_its_oxygens_on_Si": 0.44, "share_of_its_oxygens_on_Hf": 0.56}}, "Si_O_Si_bridges": 43, "oxygens_on_one_Si": 10, "O_O_bonds": 0}, "structure_from_the_learned_potentials": {"cell_angstrom": [10.5, 10.5, 28.0], "elements": "O Si O O Si O O O O O O O Si Si O O Si Si O O Si O O O O O O Si Si O Si Si O Si Si Si O Si O O O Si Si O O O O O Si Si O O Si Si O O O O O O Si O O O O Si O O O O Si O O O O Hf O O Hf O O O O O O O Hf O O O O O O Hf O O O O Hf O O O Hf Hf O O Hf Hf O O O O O O O O Hf O Hf O Hf Hf O Hf O Hf O Hf O Hf Hf O Hf O O Hf O Hf Hf O O Hf O Hf O O Ho Ho O O Ho O Ho O", "tags": "1110101000100111000001001001111110110001010111110001001000010100101100101222221122111122212121221122121111222111111212221222212121112121222112111111111111", "positions_angstrom": [[2.199, 5.11, 10.047], [1.144, 5.239, 13.548], [8.432, 2.447, 12.263], [10.174, 3.996, 5.254], [4.602, 2.196, 11.229], [6.128, 1.006, 5.731], [5.432, 1.435, 10.071], [4.032, 7.667, 8.355], [0.287, 7.834, 7.569], [8.171, 8.088, 7.919], [4.159, 1.33, 12.519], [9.475, 1.37, 5.645], [5.433, 10.312, 6.626], [3.529, 4.345, 9.584], [9.83, 8.63, 9.891], [9.369, 0.018, 11.601], [9.619, 8.668, 8.319], [2.504, 10.096, 6.887], [2.319, 4.42, 5.632], [2.261, 8.677, 6.085], [0.765, 8.012, 6.025], [6.964, 7.247, 9.94], [1.303, 0.606, 6.514], [10.314, 9.224, 5.414], [10.143, 5.662, 14.072], [5.412, 8.695, 6.308], [7.575, 3.194, 5.555], [1.373, 7.447, 11.66], [7.099, 7.142, 11.546], [4.884, 5.053, 10.155], [8.823, 6.051, 14.931], [8.206, 1.121, 11.407], [10.262, 4.092, 9.829], [4.936, 7.294, 7.051], [5.51, 4.866, 11.677], [0.794, 4.859, 10.789], [6.409, 2.52, 7.858], [6.594, 1.3, 8.919], [6.242, 6.45, 7.498], [3.421, 2.936, 10.402], [8.523, 5.543, 8.477], [9.596, 8.952, 11.456], [10.264, 0.127, 6.298], [7.962, 1.249, 9.771], [0.988, 4.231, 12.282], [1.963, 6.614, 13.002], [7.306, 5.639, 14.507], [8.903, 7.586, 15.492], [9.132, 2.937, 5.962], [0.816, 5.0, 5.886], [6.099, 10.469, 8.109], [2.403, 7.934, 10.524], [6.217, 2.586, 6.233], [9.75, 4.507, 8.351], [4.471, 9.428, 10.148], [9.269, 3.171, 7.566], [0.504, 5.069, 7.484], [4.152, 6.164, 6.174], [0.719, 6.55, 5.321], [5.873, 7.8, 12.359], [3.755, 4.588, 6.405], [4.503, 5.315, 12.812], [2.544, 9.824, 8.479], [3.454, 4.271, 7.968], [0.296, 6.381, 11.054], [7.463, 6.754, 8.491], [5.705, 3.249, 11.882], [8.437, 7.95, 12.025], [3.888, 0.28, 6.485], [4.923, 3.544, 5.906], [3.326, 8.701, 9.387], [9.679, 10.195, 7.761], [9.74, 2.408, 17.1], [2.817, 2.544, 20.726], [0.091, 2.536, 20.921], [4.221, 7.786, 21.216], [2.849, 0.787, 22.677], [8.101, 0.788, 22.678], [10.387, 4.422, 17.394], [5.601, 0.578, 15.711], [0.085, 6.033, 20.926], [8.095, 4.287, 22.692], [7.012, 3.259, 17.329], [1.806, 3.835, 17.529], [4.041, 0.788, 18.925], [0.568, 6.249, 17.272], [9.468, 4.283, 21.217], [2.845, 4.285, 22.687], [0.41, 0.781, 22.736], [7.995, 0.524, 14.666], [2.808, 6.03, 20.729], [5.791, 8.147, 15.291], [8.058, 6.03, 20.731], [7.13, 9.625, 15.638], [8.068, 2.546, 20.731], [0.092, 9.531, 20.918], [5.272, 3.436, 15.536], [3.986, 7.982, 18.98], [1.559, 2.535, 22.309], [8.098, 7.784, 22.682], [0.917, 9.1, 17.647], [5.656, 7.79, 22.746], [7.851, 9.72, 18.749], [5.018, 7.654, 17.212], [4.354, 3.553, 18.206], [9.406, 4.169, 19.064], [4.221, 4.287, 21.216], [6.81, 2.539, 22.314], [5.338, 9.535, 20.925], [4.354, 5.911, 16.05], [3.368, 1.987, 16.526], [9.298, 0.705, 19.098], [1.151, 0.452, 15.411], [6.41, 6.299, 17.641], [3.644, 9.128, 13.567], [0.406, 7.784, 22.741], [3.38, 4.096, 16.116], [5.661, 0.787, 22.739], [9.473, 7.782, 21.214], [5.654, 4.287, 22.745], [0.088, 0.534, 16.957], [4.227, 0.789, 21.213], [2.846, 7.784, 22.684], [6.805, 6.036, 22.317], [5.342, 2.54, 20.924], [8.312, 2.444, 18.623], [5.334, 6.038, 20.93], [2.755, 9.572, 18.501], [2.816, 9.534, 20.728], [9.971, 7.827, 17.272], [5.389, 1.909, 17.23], [8.878, 9.77, 16.93], [1.558, 9.531, 22.309], [3.555, 9.235, 16.726], [8.068, 9.534, 20.729], [2.719, 2.401, 18.631], [0.404, 4.282, 22.743], [9.478, 0.783, 21.211], [6.808, 9.536, 22.311], [6.8, 1.03, 18.495], [1.483, 0.873, 18.402], [1.554, 6.031, 22.313], [6.415, 9.077, 17.588], [6.543, 4.957, 16.279], [0.488, 8.658, 12.239], [2.003, 4.571, 14.75], [4.372, 7.119, 13.894], [5.05, 9.828, 12.018], [6.878, 0.485, 12.153], [8.806, 5.058, 16.279], [3.246, 0.159, 14.989], [6.996, 5.529, 11.769], [6.893, 2.075, 13.689], [9.039, 7.991, 18.986]]}, "structure_after_r2SCAN": {"cell_angstrom": [10.5, 10.5, 28.0], "elements": "O Si O O Si O O O O O O O Si Si O O Si Si O O Si O O O O O O Si Si O Si Si O Si Si Si O Si O O O Si Si O O O O O Si Si O O Si Si O O O O O O Si O O O O Si O O O O Si O O O O Hf O O Hf O O O O O O O Hf O O O O O O Hf O O O O Hf O O O Hf Hf O O Hf Hf O O O O O O O O Hf O Hf O Hf Hf O Hf O Hf O Hf O Hf Hf O Hf O O Hf O Hf Hf O O Hf O Hf O O Ho Ho O O Ho O Ho O", "tags": "1110101000100111000001001001111110110001010111110001001000010100101100101222221122111122212121221122121111222111111212221222212121112121222112111111111111", "positions_angstrom": [[2.139, 5.154, 9.965], [1.305, 5.472, 13.462], [8.582, 2.636, 11.956], [10.174, 3.996, 5.254], [4.614, 2.289, 11.222], [6.128, 1.006, 5.731], [5.502, 1.475, 10.144], [4.032, 7.667, 8.355], [0.287, 7.834, 7.569], [8.171, 8.088, 7.919], [4.129, 1.391, 12.452], [9.475, 1.37, 5.645], [5.433, 10.312, 6.626], [3.501, 4.43, 9.588], [9.825, 8.646, 9.89], [9.382, 0.044, 11.616], [9.619, 8.668, 8.319], [2.504, 10.096, 6.887], [2.319, 4.42, 5.632], [2.261, 8.677, 6.085], [0.765, 8.012, 6.025], [7.011, 7.171, 9.962], [1.303, 0.606, 6.514], [10.314, 9.224, 5.414], [10.351, 6.074, 13.891], [5.412, 8.695, 6.308], [7.575, 3.194, 5.555], [1.434, 7.542, 11.597], [7.129, 7.155, 11.557], [4.705, 5.219, 10.4], [9.152, 6.675, 14.796], [8.283, 1.201, 11.363], [10.237, 4.14, 9.855], [4.936, 7.294, 7.051], [5.381, 4.964, 11.893], [0.779, 4.932, 10.779], [6.409, 2.52, 7.858], [6.594, 1.3, 8.919], [6.242, 6.45, 7.498], [3.462, 2.991, 10.346], [8.523, 5.543, 8.477], [9.625, 8.986, 11.444], [10.264, 0.127, 6.298], [7.965, 1.15, 9.738], [1.083, 4.366, 12.285], [2.176, 6.762, 12.862], [7.64, 6.258, 14.43], [9.31, 8.269, 15.165], [9.132, 2.937, 5.962], [0.816, 5.0, 5.886], [6.099, 10.469, 8.109], [2.435, 8.008, 10.461], [6.217, 2.586, 6.233], [9.75, 4.507, 8.351], [4.537, 9.487, 10.093], [9.269, 3.171, 7.566], [0.504, 5.069, 7.484], [4.152, 6.164, 6.174], [0.719, 6.55, 5.321], [5.872, 7.914, 12.195], [3.755, 4.588, 6.405], [4.517, 5.348, 13.213], [2.544, 9.824, 8.479], [3.454, 4.271, 7.968], [0.329, 6.467, 11.041], [7.463, 6.754, 8.491], [5.633, 3.354, 11.964], [8.461, 7.981, 12.034], [3.888, 0.28, 6.485], [4.923, 3.544, 5.906], [3.38, 8.748, 9.363], [9.679, 10.195, 7.761], [10.445, 3.079, 16.644], [3.604, 3.257, 20.341], [0.879, 3.249, 20.535], [5.008, 8.498, 20.831], [3.637, 1.5, 22.292], [8.888, 1.501, 22.292], [11.172, 5.078, 16.832], [6.185, 1.13, 15.305], [0.872, 6.745, 20.54], [8.882, 5.0, 22.306], [7.689, 3.777, 16.987], [2.586, 4.591, 17.251], [4.782, 1.47, 18.526], [1.236, 6.941, 16.643], [10.255, 4.996, 20.831], [3.632, 4.997, 22.301], [1.198, 1.494, 22.35], [8.633, 1.15, 14.536], [3.596, 6.743, 20.344], [6.246, 8.727, 14.945], [8.846, 6.743, 20.345], [7.806, 10.074, 15.228], [8.855, 3.259, 20.345], [0.879, 10.244, 20.532], [5.958, 3.911, 15.167], [4.693, 8.702, 18.673], [2.346, 3.248, 21.923], [8.885, 8.496, 22.296], [1.575, 9.745, 17.362], [6.444, 8.503, 22.361], [8.563, 10.394, 18.369], [5.642, 8.3, 16.92], [5.131, 4.148, 17.705], [10.284, 4.8, 18.622], [5.008, 5.0, 20.83], [7.597, 3.251, 21.928], [6.125, 10.248, 20.539], [4.867, 6.42, 15.87], [3.967, 2.579, 16.14], [10.044, 1.392, 18.699], [1.75, 1.026, 15.07], [6.895, 6.904, 17.502], [3.849, 9.389, 13.452], [1.194, 8.497, 22.356], [4.005, 4.566, 15.556], [6.448, 1.5, 22.353], [10.26, 8.494, 20.828], [6.441, 5.0, 22.359], [0.75, 1.185, 16.634], [5.014, 1.502, 20.827], [3.633, 8.496, 22.298], [7.592, 6.749, 21.931], [6.13, 3.252, 20.538], [9.096, 3.147, 18.226], [6.122, 6.751, 20.544], [3.403, 10.264, 18.179], [3.603, 10.247, 20.342], [10.628, 8.489, 16.896], [6.065, 2.4, 16.893], [9.588, 10.381, 16.576], [2.345, 10.244, 21.923], [4.184, 9.867, 16.438], [8.855, 10.247, 20.343], [3.438, 3.107, 18.24], [1.191, 4.995, 22.357], [10.265, 1.496, 20.825], [7.595, 10.248, 21.925], [7.538, 1.642, 18.168], [2.2, 1.576, 18.038], [2.341, 6.744, 21.927], [7.15, 9.657, 17.178], [7.002, 5.494, 16.201], [0.524, 8.716, 12.213], [2.045, 4.864, 14.768], [4.634, 7.514, 13.883], [5.228, 10.005, 11.898], [7.011, 0.687, 12.306], [9.27, 5.837, 16.214], [3.783, 0.669, 14.648], [6.889, 5.586, 11.934], [7.285, 2.506, 13.649], [9.79, 8.643, 18.638]]}, "notes_on_the_results": {"known_limit": "Where our DFT code holds a lanthanide's 4f shell in the core, it uses pslibrary's PAW files with an added f projector. That projector was set by agreement with VASP, so a repeat in VASP isn't wholly independent. "}, "run_times": ["melt and quench of 2 cells with the learned potential PET-MAD, 64 runs (154 atoms): 1,901 to 5,498 s each on 4 vCPUs (AMD EPYC, Intel Xeon).", "r²SCAN relaxation in our DFT code, 128 runs (154 atoms): 103 to 530 s each on 16 vCPUs (AMD EPYC, Intel Xeon).", "HSE06 single point in our DFT code, 4 runs (154 atoms): 610 to 1,066 s each on 16 vCPUs (AMD EPYC, Intel Xeon)."]}